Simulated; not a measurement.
{"series": "Core levels of the products of the adsorption of the compounds SiX4 on bare C54-TiSi₂(001)", "what_changes": "the ligands", "about": "These values are gathered from the members' own records, and the series may have further members that aren't given here. A pair of members is compared in the methods that have both. The methods disagree on it if two put it in opposite orders, each by more than any stated margin, and it's otherwise too close to tell if one is within that margin. Signs are counted likewise. A percentage is null where the mean size is within the margin. Agreement between methods doesn't show that they're right.", "quantities": [{"quantity": "Si 2p3/2 binding energy from the Fermi level, in eV", "methods_and_checks": ["Plane-wave PAW DFT in VASP 6.6.1, as the difference of total energies with and without a core hole, corrected on a surface for the hole's periodic images. Each functional takes the same structure, which r²SCAN+rVV10 in our DFT code relaxed, mostly from a learned potential's proposal. Each element's binding energies are tied to one measured line, so the functionals' agreement on their size shows little, and it's their changes between members that test them. The runs have a frozen core, and on our test molecules r²SCAN's 2p shifts of Al, Si, P and S were on average 6 to 7% larger than all-electron PySCF's, by up to 0.6 eV, and some metals' were off by as large a share or more. A small shift whose initial- and final-state parts nearly cancel can be off by a larger one. A member with unlike atoms of an element gives the sort that its note names. Unless the quantity names an element, that atom can be of another element from one member to the next, as the one that binds comes first. Outside metals each face has its own zero, its vacuum level, so a change of binding energy between faces includes that of their potentials, and spectra wouldn't show it as it stands. Members can differ in their site and coverage, and their own records have the known errors."], "members": [{"member": "SiCl4", "note": "2p3/2 of Si in Cl3Si, bonded to 3 Cl, and to Si of the surface; its sort is unchecked against measurements", "r²SCAN": 102.13, "RPBE": 101.97, "PBEsol": 101.99}, {"member": "SiBr4", "note": "2p3/2 of Si in Br2Si, bonded to 2 Br, and to 2 Si and 2 Ti of the surface; its sort is unchecked against measurements", "r²SCAN": 100.14, "RPBE": 100.13, "PBEsol": 100.22}, {"member": "SiI4", "note": "2p3/2 of Si, bonded to 2 Si and 2 Ti of the surface; its sort is unchecked against measurements", "r²SCAN": 98.23, "RPBE": 98.34, "PBEsol": 98.53}], "agreement": {"margin": 0.1, "all methods": {"on_each_member's_sign": {"agree": 3, "disagree": 0}, "on_each_pair's_order": {"agree": 3, "disagree": 0}}, "RPBE against r²SCAN": {"on_each_member's_sign": {"agree": 3, "disagree": 0}, "on_each_pair's_order": {"agree": 3, "disagree": 0}, "mean_difference": -0.02, "mean_absolute_difference_as_percent_of_the_mean_size": 0.1, "mean_absolute_difference_in_changes_between_members_as_percent_of_their_mean_size": 6.9}, "PBEsol against r²SCAN": {"on_each_member's_sign": {"agree": 3, "disagree": 0}, "on_each_pair's_order": {"agree": 3, "disagree": 0}, "mean_difference": 0.08, "mean_absolute_difference_as_percent_of_the_mean_size": 0.2, "mean_absolute_difference_in_changes_between_members_as_percent_of_their_mean_size": 11.3}}}, {"quantity": "shift of the named atom's line from the free molecule's, in eV", "methods_and_checks": ["Plane-wave PAW DFT in VASP 6.6.1, as the difference of total energies with and without a core hole, corrected on a surface for the hole's periodic images. Each functional takes the same structure, which r²SCAN+rVV10 in our DFT code relaxed, mostly from a learned potential's proposal. Each element's binding energies are tied to one measured line, so the functionals' agreement on their size shows little, and it's their changes between members that test them. The runs have a frozen core, and on our test molecules r²SCAN's 2p shifts of Al, Si, P and S were on average 6 to 7% larger than all-electron PySCF's, by up to 0.6 eV, and some metals' were off by as large a share or more. A small shift whose initial- and final-state parts nearly cancel can be off by a larger one. A member with unlike atoms of an element gives the sort that its note names. Unless the quantity names an element, that atom can be of another element from one member to the next, as the one that binds comes first. Outside metals each face has its own zero, its vacuum level, so a change of binding energy between faces includes that of their potentials, and spectra wouldn't show it as it stands. Members can differ in their site and coverage, and their own records have the known errors."], "members": [{"member": "SiCl4", "note": "2p3/2 of Si in Cl3Si, bonded to 3 Cl, and to Si of the surface; counted from free SiCl4's Si bonded to 4 Cl; its sort is unchecked against measurements", "r²SCAN": -4.3, "RPBE": -4.28, "PBEsol": -4.15}, {"member": "SiBr4", "note": "2p3/2 of Si in Br2Si, bonded to 2 Br, and to 2 Si and 2 Ti of the surface; counted from free SiBr4's Si bonded to 4 Br; its sort is unchecked against measurements", "r²SCAN": -5.75, "RPBE": -5.54, "PBEsol": -5.41}, {"member": "SiI4", "note": "2p3/2 of Si, bonded to 2 Si and 2 Ti of the surface; counted from free SiI4's Si bonded to 4 I; its sort is unchecked against measurements", "r²SCAN": -6.8, "RPBE": -6.51, "PBEsol": -6.34}], "agreement": {"margin": 0.1, "all methods": {"on_each_member's_sign": {"agree": 3, "disagree": 0}, "on_each_pair's_order": {"agree": 3, "disagree": 0}}, "RPBE against r²SCAN": {"on_each_member's_sign": {"agree": 3, "disagree": 0}, "on_each_pair's_order": {"agree": 3, "disagree": 0}, "mean_difference": 0.173, "mean_absolute_difference_as_percent_of_the_mean_size": 3.1, "mean_absolute_difference_in_changes_between_members_as_percent_of_their_mean_size": 10.8}, "PBEsol against r²SCAN": {"on_each_member's_sign": {"agree": 3, "disagree": 0}, "on_each_pair's_order": {"agree": 3, "disagree": 0}, "mean_difference": 0.317, "mean_absolute_difference_as_percent_of_the_mean_size": 5.6, "mean_absolute_difference_in_changes_between_members_as_percent_of_their_mean_size": 12.4}}}, {"quantity": "shift from the substrate's own line, of a surface atom that the species has changed, in eV", "methods_and_checks": ["Plane-wave PAW DFT in VASP 6.6.1, as the difference of total energies with and without a core hole, corrected on a surface for the hole's periodic images. Each functional takes the same structure, which r²SCAN+rVV10 in our DFT code relaxed, mostly from a learned potential's proposal. Each element's binding energies are tied to one measured line, so the functionals' agreement on their size shows little, and it's their changes between members that test them. The runs have a frozen core, and on our test molecules r²SCAN's 2p shifts of Al, Si, P and S were on average 6 to 7% larger than all-electron PySCF's, by up to 0.6 eV, and some metals' were off by as large a share or more. A small shift whose initial- and final-state parts nearly cancel can be off by a larger one. A member with unlike atoms of an element gives the sort that its note names. Unless the quantity names an element, that atom can be of another element from one member to the next, as the one that binds comes first. Outside metals each face has its own zero, its vacuum level, so a change of binding energy between faces includes that of their potentials, and spectra wouldn't show it as it stands. Members can differ in their site and coverage, and their own records have the known errors."], "members": [{"member": "SiCl4", "note": "2p3/2 of surface Ti bonded to 8 Si, and to Cl of the species; its sort is unchecked against measurements", "r²SCAN": 0.52, "RPBE": 0.48, "PBEsol": 0.49}, {"member": "SiBr4", "note": "2p3/2 of surface Ti bonded to 8 Si, and to Br of the species; its sort is unchecked against measurements", "r²SCAN": 0.79, "RPBE": 0.72, "PBEsol": 0.72}, {"member": "SiI4", "note": "2p3/2 of surface Ti bonded to 8 Si, and to I of the species; its sort is unchecked against measurements", "r²SCAN": 0.7, "RPBE": 0.63, "PBEsol": 0.63}], "agreement": {"margin": 0.1, "all methods": {"on_each_member's_sign": {"agree": 3, "disagree": 0}, "on_each_pair's_order": {"agree": 2, "disagree": 0, "too_close_to_tell": 1}}, "RPBE against r²SCAN": {"on_each_member's_sign": {"agree": 3, "disagree": 0}, "on_each_pair's_order": {"agree": 2, "disagree": 0, "too_close_to_tell": 1}, "mean_difference": -0.06, "mean_absolute_difference_as_percent_of_the_mean_size": 9.0, "mean_absolute_difference_in_changes_between_members_as_percent_of_their_mean_size": 11.1}, "PBEsol against r²SCAN": {"on_each_member's_sign": {"agree": 3, "disagree": 0}, "on_each_pair's_order": {"agree": 2, "disagree": 0, "too_close_to_tell": 1}, "mean_difference": -0.0567, "mean_absolute_difference_as_percent_of_the_mean_size": 8.5, "mean_absolute_difference_in_changes_between_members_as_percent_of_their_mean_size": 14.8}}}]}